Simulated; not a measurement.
{"formula": "PdS", "space_group": "P4_2/m", "property": "barrier to an ion's migration", "of": {"ion": "Pd", "charge": 2, "mechanism": "vacancy", "path": "the easiest that leads in all three directions"}, "method": {"name": "r²SCAN in a supercell, on paths from nudged elastic bands in the learned potential PET-MAD", "program": "The DFT code, with UPET 0.3.1 and ASE 3.30 for the paths", "known_error": "For doubly charged ions in crystals without moments we have compared only four barriers with measurements, which plain r²SCAN missed by 0.1 to 0.3 eV, three of them too low."}, "notes": ["The barrier is the least energy, above the lowest form of one isolated vacancy, at which the hops that were found join into one network in three directions. The energy to make the vacancy, its binding to other defects, and zero-point motion are left out.", "The potential's own figures and the size corrections come from structures that the learned potential PET-MAD relaxed and DFT didn't. The potential was trained on r²SCAN, and has no notion of charge.", "Each energy has its own size correction, for the strain between the defect and its periodic copies, which the potential finds in a cell of 256 atoms. By a sum over point charges, the charge's interaction with its copies makes the barrier too high by about 0.8 eV divided by the static permittivity, which wasn't calculated.", "For such a defect a potential can be much farther from DFT than for a simple ion in a salt.", "An element's sites are numbered in the order in which the structure lists them.", "The search follows a limited number of forms and hops, and can miss a lower path.", "Fixed settings of the search for hops, unless a run says otherwise: BFGS relaxes the defect's forms to 0.015 eV/Å or for 150 steps, whichever comes first. Each hop is first relaxed halfway along, in up to 5 of the roomiest ways past the atoms in between. Only hops that may bear on a barrier, and a few more, get a band, by one of those ways. Another way gets one only if its middle lies below that band's top, so a lower way can be missed. A band starts with 5 to 9 images between its ends, and has springs of 1 eV/Å² and the improved tangent. FIRE moves it to 0.3 eV/Å or for 25 steps, and then, with its top image climbing and looser limits for the others, to 0.04 eV/Å or for 80 steps. A band that passes a resting place is split there. A top image that hasn't settled is then moved on its own, by BFGS. A hop is given up if its ends relax to other places, if over 0.12 eV/Å is left on its top image, or if an atom jumps over 2.2 Å between images. In a larger cell BFGS relaxes each form and saddle to 0.01 eV/Å or for 110 steps, with a saddle kept from moving along its band. Any band still running 120 minutes into the search is stopped, and so is any relaxation at 180 minutes.", "Fixed settings of DFT's correction of a hop: it takes up to 10 quasi-Newton steps, which start from the potential's force constants and move no atom over 0.2 Å. They end once the next is predicted to change the energy by under 0.02 eV, or 0.06 after the last that is allowed, and that change is added. A saddle whose first forces reach 0.15 eV/Å (rms) is also tested by a step off it, if any step is left."], "caution": "Some of these results are doubtful; see the notes after them.", "values": {"barrier_in_all_three_directions_eV": 1.88, "hops_calculated_in_DFT": [{"between": "Pd3 and Pd3", "length_Å": 3.36, "direction": "in the ab plane", "saddle_above_the_lowest_form_eV": 1.55}, {"between": "Pd3 and Pd3", "length_Å": 4.0, "saddle_above_the_lowest_form_eV": 1.88}], "energy_above_the_lowest_form_eV": {"Pd2": 0.0, "Pd3": 0.01}, "neighbours_of_the_moving_ion": {"at_the_limiting_saddle": "3 S at 2.18 to 2.43 Å and 2 Pd at 2.67 to 2.93 Å", "nearest_other_atom_there": "Pd at 3.14 Å", "nearest_S_there_had_they_not_moved": "1.76 to 2.53 Å", "nearest_S_when_it_is_on_its_lattice_site": "4 at 2.36 Å"}, "size_correction_in_the_barrier_eV": -0.05, "by_the_learned_potential_alone": {"barrier_in_all_three_directions_eV": 1.77, "energies_along_the_limiting_hop_without_size_correction_eV": [0.0, 0.49, 1.5, 1.81, 1.72, 1.83, 1.68, 0.64, 0.0], "limiting_hop_bows_by_Å": 0.7}}, "structure": {"cell": {"a": 6.474, "c": 6.636}, "sites": [["Pd", "2c", 0, 0.5, 0], ["Pd", "2e", 0, 0, 0.25], ["Pd", "4j", 0.4681, 0.2573, 0], ["S", "8k", 0.193, 0.3079, 0.2287]], "relaxed_in": "r²SCAN", "starting_structure": "a measured one from the Crystallography Open Database"}, "ground_state": {"method": "r²SCAN", "program": "dft", "energy_above_hull_meV_per_atom": 0, "magnetic_order": "none"}, "notes_on_the_results": {"notes": ["The supercell has 64 atoms and repeats every 11.3 Å, with the crystal's lattice held. The vacancy is made by removing Pd²⁺, against a uniform background charge, so no polaron goes with it. The crystal's gap is too narrow to tell whether the vacancy keeps that charge, or passes some of it to the bands.", "As the potential relaxes it, without DFT, the vacancy is lowest at Pd3. It is 0.07 eV higher at Pd2 and 0.39 eV higher at Pd1.", "The potential's figures are counted from its own lowest form, which it puts 0.07 eV below the one that is lowest in r²SCAN.", "For the lowest vacancy and the other form, DFT's energy is that of a structure which the potential relaxed and DFT didn't, since DFT's forces on it were already small.", "In the potential, and before any correction for the cell's size, the limiting hop has a resting place on the way, 0.11 eV below the saddle.", "The vacancy and the saddle were both started with a spin, and ended with none.", "On the potential's vacancy and saddle, r²SCAN found forces of 0.09 eV/Å (rms). Relaxing the saddle in r²SCAN moved atoms by up to 0.17 Å. That took 1 step for the saddle.", "Of 10 candidate hops, the potential has a finished band for 9. With no correction for the cell's size, it has the limiting hop's top at 1.83 eV. The lowest hops that this calculation left to the potential are one from Pd3 to Pd3, of 3.17 Å in the ab plane, with its top at 1.63 eV; one from Pd3 to Pd1, of 3.72 Å, at 1.85 eV; one from Pd2 to Pd1, of 3.64 Å along ⟨201⟩, at 2.12 eV. Those with no finished band include one from Pd2 to Pd2, of 3.32 Å along c, whose roughly relaxed middle lies at 2.24 eV.", "The easiest path, which crosses the crystal along a, or along a like direction in a separate row, takes 1.74 eV, by a calculation that rests partly on structures which only the potential relaxed.", "In the supercell the potential has 1.63 eV for the saddle that limits its own easiest path, and on the same structures, with no atom moved, a second potential, PET-OMat, has 1.51 eV.", "The remaining notes are on the crystal's structure and ground state.", "In r²SCAN, a gap as narrow as this crystal's is often half the real one, or less."]}, "run_times": {"this_property": ["The learned potential PET-MAD, relaxations and nudged elastic bands for a vacancy's hops, then single points of the smaller cell in PET-OMat (63 atoms, at least 9 paths, minima and saddles relaxed again with 255 atoms): 8.0 min on 16 vCPUs (Intel Xeon).", "The learned potential PET-MAD, finite-difference Hessian to precondition DFT's steps, 4 runs (63 atoms): 42 to 47 s each on 4 vCPUs (AMD EPYC), summing to 3.0 min.", "r²SCAN single point, 5 runs (63 atoms, 4 k-points, spin-polarised, charged cell): 20 to 30 s each on 16 vCPUs (AMD EPYC), summing to 2.2 min.", "r²SCAN single point (63 atoms, 4 k-points, spin-polarised, charged cell): 57 s on 4 vCPUs (AMD EPYC).", "Together these used 3.0 vCPU-hours."]}}